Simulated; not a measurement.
{"formula": "SrCa2SbO6", "space_group": "P1", "property": "refractive index and optical absorption", "method": {"name": "r²SCAN by independent particles, moved to HSE06's gap, without excitons, local fields, phonons or spin–orbit coupling", "program": "dft", "known_error": "We have no test on magnets, and in our tests on 54 other crystals with direct gaps over 1.2 eV, it missed the refractive index measured below the gap by 3% on average."}, "notes": ["The onsets share the error of HSE06's gap. We have no test on such magnets, and in our tests on 44 magnetic insulators of 3d metals HSE06 missed the measured gap by 0.7 eV on average.", "The remaining notes are on the crystal's structure and ground state.", "Where the moments lie on non-metals, the gap in r²SCAN can be far narrower than a hybrid functional's.", "r²SCAN can choose the wrong magnetic order, or give one to a crystal that really has none."], "caution": "Some of these results are doubtful; see the notes after them.", "values": {"refractive_index_at_long_wavelengths": 1.95, "electronic_permittivity": 3.84, "refractive_index_at_589_nm": 2.21, "refractive_index_at_589_nm_by_polarisation": {"at 13° from c": 2.22, "nearly perpendicular to the bc plane": 1.93, "at 12° from b": 2.4}, "birefringence_at_long_wavelengths": 0.367, "birefringence_at_589_nm": 0.474, "abbe_number": null, "onset_of_direct_absorption_at_1_per_μm_eV": 1.99, "onset_above_band_gap_eV": 0.01, "onset_of_direct_absorption_at_10_per_μm_eV": 2.03, "direct_absorption_at_589_nm_per_μm": 18, "efficiency_of_an_ideal_solar_cell_0.5_μm_thick_by_direct_absorption_percent": 22.7}, "structure": {"cell": {"a": 5.691, "b": 5.758, "c": 6.072, "alpha": 92.05, "beta": 117.05, "gamma": 118.68}, "sites": [["Sr", "1a", 0, 0, 0], ["Ca", "1a", 0.5375, 0.2644, 0.8211], ["Ca", "1a", 0.5703, 0.793, 0.3636], ["Sb", "1a", 0.9688, 0.4803, 0.4763], ["O", "1a", 0.0543, 0.4237, 0.188], ["O", "1a", 0.0672, 0.232, 0.6569], ["O", "1a", 0.4105, 0.817, 0.6685], ["O", "1a", 0.5394, 0.1386, 0.2163], ["O", "1a", 0.8099, 0.5893, 0.6576], ["O", "1a", 0.8271, 0.6651, 0.2081]], "relaxed_in": "r²SCAN", "starting_structure": "a calculated one from the Alexandria database"}, "ground_state": {"method": "r²SCAN", "program": "dft", "energy_above_hull_meV_per_atom": 125, "magnetic_order": "antiferromagnetic", "kind_of_order_is_decided_in_this_method": false}, "notes_on_the_results": {"notes": ["Every transition is moved up by 1.31 eV, which makes the least direct gap 1.99 eV, as in HSE06. That is also its band gap, to within 0.02 eV.", "The transition across r²SCAN's least direct gap is weak: its Kane energy 2|p|²/m is 0.02 eV, as a mean over polarisations. No transition at that point up to 3.0 eV higher has a mean Kane energy of 1 eV. But absorption is strong just above that gap, so the transition across the least direct gap doesn't describe the edge.", "The polarisations' onsets lie close together: their spread, from where one reaches 1 per μm to where all do, is 0.03 eV.", "Up to 9 eV, the mean ε₂, smoothed by 0.1 eV, has 5 peaks, of which the lowest in energy and the most prominent are 2.8 at 2.1 eV, 2.0 at 2.7 eV, 1.5 at 4.1 eV and 1.8 at 7.2 eV.", "Light of 589 nm lies above the direct gap, so the index there is the real part of a complex one, which we haven't tested and which can change fast with the wavelength. The mean index doesn't rise from 656 nm to 486, where it is 2.30 and 2.14, so it has no Abbe number.", "The mean indices, the absorption, its onsets and the efficiency are from n and k averaged over the three principal polarisations, whose permittivities are the eigenvalues of the complex tensor. The electronic permittivity is the mean of those eigenvalues in the static limit, and so needn't be the mean index squared. At 589 nm the three polarisations have indices of 1.92, 1.98 and 2.74, and coefficients 4πk/λ of 8.2, 4.1 and 42 per μm. The principal polarisations aren't all linear here, so their indices differ from those of linear ones, which give the birefringence. Where the polarisations differ much, a real film or powder can be far from their mean, depending on its grains' size and orientation.", "Sunlight (AM1.5G) offers 15.1 mA/cm² above the band gap of 1.98 eV, of which a film 500 nm thick on a mirror, with no reflection at its front, absorbs 14.7. With only the radiative loss of a perfect absorber with that gap, a film's efficiency would be 22.7%. That is as uncertain as the absorption near the edge.", "The shift exceeds the gap that it corrects, so the strength of the absorption near the edge is uncertain. Where that absorption is strong, the index is uncertain too, even at long wavelengths. In a magnet one shift for all transitions is crude, and those within an ion's own shell, which colour many such crystals, are missing. If p, d or f levels of Sb form a band edge, spin–orbit coupling mixes them, which can brighten a weak or forbidden transition, though not one that parity forbids.", "The remaining notes are on the crystal's structure and ground state.", "The crystal's relaxation began in space group R3 with 10 atoms in the primitive cell, and didn't keep that symmetry.", "Against the structure on which the magnetic orders were first compared, the lowest one's relaxation strains the crystal by up to 2.4% and shifts atoms by up to 0.19 Å."]}, "run_times": {"this_property": ["HSE06 single point with band energies (20 atoms, 24 k-points, bands at 10 k-points, spin-polarised): 1.7 min on 16 vCPUs (Intel Xeon).", "r²SCAN single point with independent-particle optics (20 atoms, 392 k-points, 174 bands, k·p interpolation between the k-points, spin-polarised): 7.9 min on 16 vCPUs (Intel Xeon).", "r²SCAN single point with independent-particle optics (20 atoms, 392 k-points, 1 k-point for the optics, 57 empty bands, spin-polarised): 5.7 min on 16 vCPUs (Intel Xeon).", "Together these used 4.1 vCPU-hours."]}}